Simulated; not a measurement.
{"formula": "TlCuS2", "space_group": "I-42d", "property": "surface energy and work function", "of": {"face": "(1 0 1)", "termination": "half a plane of S, with Tl at 0.63 Å beneath it as cut"}, "method": {"name": "r²SCAN on a slab", "program": "dft", "known_error": "In our r²SCAN tests, work functions were 0.2 eV too low on average and up to 0.7 (37 faces of 16 crystals), and five elements' mean surface energies within 21% of measurement; compounds' are untested."}, "notes": ["The surface stress is rough: in our test on one face of a metal, it went from 0.8 to 1.9 N/m with the mesh and the thickness.", "The cut leaves half of one plane on each side, and a face that ends in a whole plane can have very different values.", "The cut breaks 8.5 Tl–S (2.60 Å) and 2.8 Cu–S (2.30 Å) bonds per nm², for the two new faces together.", "The slab is bare and stoichiometric. A learned potential (PET-OMat) chose its cut and starting positions, from which r²SCAN relaxed it. A reconstruction may have been missed, and no other thickness was tried.", "The values leave out spin–orbit coupling.", "The remaining notes are on the crystal's structure and ground state.", "r²SCAN puts Cu's and Ag's filled d levels too high, so such a compound's gap is typically 0.6 to 1.1 eV too narrow, and can close."], "caution": "Some of these results are doubtful; see the notes after them.", "values": {"surface_energy_J_per_m2": 0.42, "work_function_eV": 4.44, "tensile_surface_stress_averaged_over_directions_N_per_m": 0.8, "outer_atoms_move_out_from_slab_middle_A": {"S": -0.15}}, "structure": {"cell": {"a": 5.626, "c": 11.261}, "sites": [["Tl", "4a", 0, 0, 0], ["Cu", "4b", 0, 0, 0.5], ["S", "8d", 0.2966, 0.25, 0.125]], "relaxed_in": "r²SCAN", "starting_structure": "a measured one from the Crystallography Open Database", "slab": {"atoms": 48, "thickness_A": 15.1, "surface_cell": {"a": 5.63, "b": 12.59, "gamma": 90.0}}}, "ground_state": {"method": "r²SCAN", "program": "dft", "energy_above_hull_meV_per_atom": 1, "magnetic_order": "none"}, "notes_on_the_results": {"notes": ["Relaxing forms new S–S bonds of 2.06 Å.", "It moves S atoms by up to 2.1 Å, so the values are of a face that has rearranged, and may no longer end as it was cut.", "The slab has a gap of 0.18 eV, at whose middle the Fermi level is taken.", "Another cut of this face gives 0.5 J/m²."]}, "run_times": {"this_property": ["The learned potential PET-OMat, first guess at the structure, which DFT may not use (8 atoms): 9 s on 4 vCPUs (AMD EPYC).", "The learned potential PET-OMat, screening and relaxations of candidate slabs, 4 runs (at most 112 atoms): from 29 s (1 face) to 6.5 min (13 faces) on 16 vCPUs, summing to 9.2 min.", "r²SCAN relaxation in a fixed cell, 5 runs (cell with vacuum): from 43 s (24 atoms, 36 k-points, 5 steps) to 3.0 min (48 atoms, 21 k-points, 7 steps) on 16 vCPUs, summing to 10 min.", "r²SCAN single point, 7 runs: from 31 s (24 atoms, 64 k-points, cell with vacuum) to 3.7 min (48 atoms, 50 k-points, cell with vacuum) on 16 vCPUs, summing to 13 min.", "r²SCAN single point, 2 runs (8 atoms): 1.8 min (1,088 k-points) and 1.8 min (1,200 k-points) on 4 vCPUs (Intel Xeon).", "r²SCAN single point with band energies (48 atoms, 50 k-points, bands at 18 k-points, cell with vacuum): 1.7 min on 16 vCPUs (Intel Xeon).", "Together these used 9.4 vCPU-hours.", "These runs were for 5 cuts of its faces together."]}}